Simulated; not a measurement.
{"formula": "TiCo4In", "space_group": "F-43m", "property": "plasma frequency and Fermi velocity", "method": {"name": "r²SCAN", "program": "The DFT code and BoltzTraP2 26.3.1", "known_error": "In our tests on 28 metals, its plasma frequencies missed the measured ones by 13% in the median and were mostly too high, most of all in the magnets Fe and FeSn, at 1.7 and 2.6 times the measured."}, "notes": ["BoltzTraP2 interpolated the bands from 220 irreducible k-points. The sums over the Fermi surface are at 300 K, without spin–orbit coupling. The plasma frequency is Drude's, unscreened. All electrons are taken to have one mean free path λ, which isn't calculated. Correlations that make electrons heavier are left out.", "These are the figures of the magnetic order that is given, and can change much with that order.", "The remaining notes are on the crystal's structure and ground state.", "r²SCAN puts the magnetic metals Cr, Fe and Co too low in energy beside many of their compounds, so one that has been made can seem unstable, most of all where that element is among its competing phases.", "r²SCAN can give a metal moments that are too large, or that the real one lacks, and can choose the wrong order."], "values": {"plasma_frequency_eV": 3.52, "rms_fermi_velocity_1e5_m_per_s": 2.11, "resistivity_times_mean_free_path_1e-16_ohm_m2": 8.9, "spin_polarisation_of_current_percent": -2}, "structure": {"cell": {"a": 6.814}, "sites": [["Ti", "4a", 0, 0, 0], ["Co", "16e", 0.6259, 0.6259, 0.6259], ["In", "4c", 0.25, 0.25, 0.25]], "relaxed_in": "r²SCAN", "starting_structure": "a calculated one from the Alexandria database"}, "ground_state": {"method": "r²SCAN", "program": "dft", "energy_above_hull_meV_per_atom": 61, "magnetic_order": "ferrimagnetic"}, "notes_on_the_results": {"notes": ["The mean plasma frequency is 2.47 eV for the majority spin and 2.52 eV for the minority spin, which add in squares. In these sums the two spins have 0.49 and 0.92 states per eV and atom, with root-mean-square velocities of 2.51 and 1.86 × 10⁵ m/s. With one relaxation time, the current's spin polarisation is 2%, in favour of the minority spin."]}, "run_times": {"this_property": ["r²SCAN single point with band energies, 2 runs (6 atoms, 10×10×10 k-mesh, spin-polarised): 20 s (bands at 45 k-points) and 24 s (bands at 104 k-points) on 4 vCPUs (AMD EPYC).", "r²SCAN single point with band energies, 3 runs (6 atoms, 10×10×10 k-mesh, spin-polarised): from 14 s (bands at 220 k-points) to 21 s (bands at 320 k-points) on 16 vCPUs (AMD EPYC), summing to 56 s.", "BoltzTraP2, band interpolation and Boltzmann transport, 3 runs (6 atoms, 12 bands): from 7 s (220 irreducible k-points) to 8 s (104 irreducible k-points) on 4 vCPUs (AMD EPYC), summing to 23 s.", "Together these used 19 vCPU-minutes."]}}